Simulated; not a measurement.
{"formula": "AgCuCdSiSe4", "space_group": "I-4", "property": "electric field gradients and quadrupole couplings", "method": {"name": "r²SCAN", "program": "dft", "known_error": "In our tests on 74 crystals, 83 quadrupole couplings of various elements lay typically 10% from the measured ones, and within 25% four times in five, though small ones can be far off."}, "notes": ["The gradients are for atoms at rest. Vzz is the tensor's principal value of largest size. A coupling is the size of eQVzz/h, for the isotope's tabulated quadrupole moment Q (Stone, IAEA, INDC(NDS)-0833, 2021).", "The remaining notes are on the crystal's structure and ground state.", "r²SCAN puts Cu's and Ag's filled d levels too high, so such a compound's gap is typically 0.6 to 1.1 eV too narrow, and can close."], "structure": {"cell": {"a": 5.83, "c": 11.275}, "sites": [["Ag", "2a", 0, 0, 0], ["Cu", "2b", 0, 0, 0.5], ["Cd", "2c", 0, 0.5, 0.25], ["Si", "2d", 0, 0.5, 0.75], ["Se", "8g", 0.2056, 0.2622, 0.6266]], "relaxed_in": "r²SCAN", "starting_structure": "a calculated one from the Open Quantum Materials Database"}, "values": {"sites": {"Ag": {"Vzz_1e21_V_per_m2": -0.46, "asymmetry": 0.0}, "Cu": {"Vzz_1e21_V_per_m2": -1.7, "asymmetry": 0.0, "Vzz_axis": "along c", "isotope": "63Cu", "quadrupole_coupling_size_MHz": 9.04, "highest_NQR_line_MHz": 4.52}, "Cd": {"Vzz_1e21_V_per_m2": 7.81, "asymmetry": 0.0}, "Si": {"Vzz_1e21_V_per_m2": 0.0}, "Se": {"Vzz_1e21_V_per_m2": 23.8, "asymmetry": 0.4}}}, "ground_state": {"method": "r²SCAN", "program": "dft", "energy_above_hull_meV_per_atom": 12, "magnetic_order": "none"}, "notes_on_the_results": {"notes": ["By Löwdin's projections, Cu's d orbitals hold 9.84 electrons, and dxy + dx²−y² − (dxz + dyz)/2 − dz² is −0.01, with z along the axis of Vzz. These counts move charge from anions to cations, so they compare only between sites with like neighbours, and to about 0.03 electron. A positive imbalance makes Vzz more positive, but uneven p orbitals, which aren't counted, often outweigh it.", "At Si, Vzz is under 0.005 in size, and is counted as zero."]}, "run_times": {"this_property": ["r²SCAN single point with electric field gradients (8 atoms, 200 k-points): 14 s on 4 vCPUs (AMD EPYC).", "r²SCAN single point (8 atoms, 200 k-points): 19 s on 4 vCPUs (AMD EPYC).", "Together these used 2.2 vCPU-minutes."]}}